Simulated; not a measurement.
{"formula": "Sr2TiRuO6", "space_group": "Fm-3m", "property": "relaxed structure and formation energy", "method": {"name": "r²SCAN", "program": "dft", "known_error": "On oxides and halides in our tests, it missed measured formation enthalpies by 0.07 eV per atom and volumes by 1% on average. Its competing phases and elements may have used any of our builds. Put on one zero, their energies agreed within 0.13 meV per atom in nine of ten, but about one magnetic run in fifty ended in another state."}, "notes": ["A learned potential took the relaxation's first steps, and DFT finished it. No distortion of lower symmetry was looked for, except any that an order of spins or orbitals brings, so the crystal may be unstable against one.", "The hull is built from a list of measured and predicted phases of these elements, in the same method. Most of those were relaxed by a learned potential and then loosely by DFT, which in a few left the potential's cell as it was.", "In our tests the cohesive energies of 22 transition metals missed by 0.4 eV per atom on average, and a compound carries its elements' errors in proportion.", "The states at the Fermi level are averaged over about 0.1 eV.", "The formation energy is relative to fcc Sr (ferromagnetic in r²SCAN, unlike the real metal; the moments lower that metal by about 8 meV per Sr atom), ω-Ti (lower in r²SCAN than its usual form), hcp Ru and O₂ molecules.", "Without a U, r²SCAN can turn an insulating oxide or halide with moments into a metal.", "The calculation leaves out spin–orbit coupling, which is strong on Ru, and can change or remove the moments, and with them the order and any gap.", "r²SCAN can give a metal moments that are too large, or that the real one lacks, and can choose the wrong order."], "caution": "Some of these results are doubtful; see the notes after them.", "structure": {"cell": {"a": 7.831}, "sites": [["Sr", "8c", 0.25, 0.25, 0.25], ["Ti", "4a", 0, 0, 0], ["Ru", "4b", 0.5, 0.5, 0.5], ["O", "24e", 0.2486, 0, 0]], "relaxed_in": "r²SCAN", "before_relaxation": {"source": "a calculated one from the Alexandria database", "space_group": "Fm-3m", "cell": {"a": 7.916}, "sites": [["Sr", "8c", 0.25, 0.25, 0.25], ["Ti", "4a", 0, 0, 0], ["Ru", "4b", 0.5, 0.5, 0.5], ["O", "24e", 0.2482, 0, 0]]}}, "values": {"formation_energy_eV_per_atom": -2.766, "energy_above_hull_meV_per_atom": 0, "cohesive_energy_eV_per_atom": 5.93, "band_gap_eV": 0.0, "states_at_fermi_level_per_eV_per_atom": 0.2, "unenhanced_sommerfeld_coefficient_mJ_per_K2_per_mol_of_atoms": 0.46, "density_g_per_cm3": 5.81, "volume_Å3_per_atom": 12.01, "magnetic_order": "ferromagnetic", "kind_of_order_is_decided_in_this_method": true, "net_moment_μB_per_formula_unit": 2.0, "dimensions_of_bonding": 3, "is_polar": false, "nearest_neighbours_Å": {"Ti–O": 1.95, "Ru–O": 1.97, "Sr–O": 2.77}, "neighbours": {"Sr": "12 O at 2.77 Å [SrO₁₂ cuboctahedron]", "Ti": "6 O at 1.95 Å [TiO₆ octahedron]", "Ru": "6 O at 1.97 Å [RuO₆ octahedron]", "O": "1 Ti at 1.95 Å, 1 Ru at 1.97 Å (Ti–O–Ru 180°) and 4 Sr at 2.77 Å"}, "shortest_distances_of_other_pairs_Å": {"Sr–Ti": 3.39, "Sr–Ru": 3.39, "Sr–Sr": 3.92, "Ti–Ru": 3.92}, "lowest_mixture_of_other_formulas": [{"formula": "Sr3Ti2RuO9", "space_group": "P-3m1", "share_of_atoms": 0.75, "formation_energy_eV_per_atom": -2.994, "structure_is_from": "Alexandria"}, {"formula": "SrRuO3", "space_group": "Pnma", "share_of_atoms": 0.25, "formation_energy_eV_per_atom": -2.052, "structure_is_from": "the Materials Project"}], "energy_above_that_mixture_meV_per_atom": -7}, "notes_on_the_results": {"notes": ["Through its 12 O, Sr shares faces with 6 Sr, 4 Ti and 4 Ru, and corners with 12 Sr. Through its 6 O, Ti shares faces with 8 Sr, and corners with 6 Ru. Through its 6 O, Ru shares faces with 8 Sr, and corners with 6 Ti.", "Another structure of this formula, one from the Materials Project in space group P4/mmm, lies 15 meV per atom above the crystal.", "The Ru ions lie on a symmetry axis and, by a rough count from the net moment, may have their d level partly filled. Uniform strains that split it led to no clearly lower state, but no run started from a Jahn–Teller distortion that alternates from ion to ion. So r²SCAN could have missed a gap that needs such a distortion, or an order of the orbitals or charges.", "Its electrons could fill whole bands, but these overlap the next by at least 1.11 eV."]}, "run_times": {"relaxation_and_ground_state": ["The learned potential PET-MAD, first guess at the structure, which DFT may not use (10 atoms): 13 s on 4 vCPUs (AMD EPYC).", "r²SCAN single point, 12 runs: from 6 s (10 atoms, 6×6×6 k-mesh, light settings) to 17 s (20 atoms, 108 k-points, spin-polarised, light settings) on 4 vCPUs (AMD EPYC), summing to 1.9 min.", "r²SCAN single point, 3 runs (spin-polarised): from 13 s (40 atoms, 64 k-points, light settings) to 40 s (40 atoms, 256 k-points) on 16 vCPUs (AMD EPYC), summing to 72 s.", "r²SCAN relaxation, 3 runs (spin-polarised): from 9 s (10 atoms, 7×7×7 k-mesh, 5 steps) to 37 s (40 atoms, 100 k-points, 5 steps) on 16 vCPUs (AMD EPYC), summing to 69 s.", "r²SCAN single point (20 atoms, 108 k-points, spin-polarised, light settings): 20 s on 4 vCPUs (AMD EPYC).", "r²SCAN single point with band energies (10 atoms, 1,024 k-points, bands at 72 k-points, spin-polarised): 7 s on 16 vCPUs (AMD EPYC).", "r²SCAN single point with band energies (10 atoms, 1,024 k-points, bands at 5 k-points, spin-polarised): 17 s on 4 vCPUs (AMD EPYC).", "Together these used 50 vCPU-minutes."]}}